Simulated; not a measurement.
{"formula": "RuSb2", "space_group": "Pnnm", "property": "Mössbauer parameters", "of": {"nucleus": "121Sb"}, "method": {"name": "r²SCAN", "program": "dft", "known_error": "In our tests its isomer shifts missed 16 measured ones by 0.5 mm/s on average, and its quadrupole couplings missed 83 measured ones of various elements, three of them Sb's, by 10% in the median."}, "notes": ["The parameters are for atoms at rest. The coupling is eQVzz, for a tabulated quadrupole moment Q of −543 mb (Stone, IAEA, INDC(NDS)-0833, 2021).", "The isomer shift is against InSb, from the density at the nucleus by a straight line that is fitted to measured shifts. In our tests that line put InSb itself at +0.47 mm/s, and not at zero. How well it ranks similar crystals hasn't been tested.", "Spin–orbit coupling is left out, which can move the gradients at and beside Sb. In our tests it moved some heavy elements' by next to nothing, and Bi's in Bi₂Se₃ by over half."], "caution": "The crystal's structure or ground state is in some doubt; see the notes after the results.", "values": {"sites": {"Sb": {"isomer_shift_mm_per_s": -0.04, "quadrupole_coupling_mm_per_s": 11.04, "Vzz_1e21_V_per_m2": -25.2, "asymmetry": 0.67, "Vzz_axis": "at 14° to its shortest bond (to Ru)"}}}, "structure": {"cell": {"a": 5.979, "b": 6.714, "c": 3.214}, "sites": [["Ru", "2a", 0, 0, 0], ["Sb", "4g", 0.1825, 0.3588, 0]], "relaxed_in": "r²SCAN", "starting_structure": "a measured one from the Crystallography Open Database"}, "ground_state": {"method": "r²SCAN", "program": "dft", "energy_above_hull_meV_per_atom": 0, "magnetic_order": "none"}, "notes_on_the_results": {"notes": ["By Löwdin's projections, Sb's valence shell holds 1.63 s and 3.23 p electrons, of which the p orbital along the axis of Vzz holds 1.22 electrons, and the two across it 1.00 each on average. These counts move charge from anions to cations, so they compare only between sites with like neighbours, and to about 0.03 electron. They can explain a change of tens of percent in a gradient, but no smaller one. In a few test crystals an s electron was worth about −19 mm/s of shift, and a p electron +1.", "The remaining notes are on the crystal's structure and ground state.", "In r²SCAN, a gap as narrow as this crystal's is often half the real one, or less."]}, "run_times": {"this_property": ["r²SCAN single point with electric field gradients (6 atoms, 300 k-points): 5 s on 4 vCPUs (AMD EPYC).", "r²SCAN single point (6 atoms, 300 k-points): 6 s on 4 vCPUs (AMD EPYC).", "Together these used 44 vCPU-seconds."]}}